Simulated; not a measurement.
{"formula": "Zn4CoO5", "space_group": "P3m1", "property": "infrared spectrum", "method": {"name": "r²SCAN+U (U = 2.3 eV on Co), from the harmonic vibrations at Γ and the Born charges, with those charges from Berry phases, and with the electronic permittivity in PBEsol+U (U = 3.32 eV on Co)", "program": "dft", "known_error": "In our tests of r²SCAN on 200 measured infrared and Raman lines of 41 crystals, half of the frequencies were within 1.6% and nine in ten within 7%, soft ones worst, but no intensity was compared with a measurement; none of those tests was on a magnet."}, "notes": ["By symmetry, the optical modes are 19A1 + 19E, seen in both Raman and infrared spectra.", "Only a few kinds of bond are examined in naming a mode's motion, so it may also stretch others.", "The magnetic order has less symmetry than the atoms, and the modes are averaged over its domains, so any splitting that it causes is left out.", "The lines are at their harmonic, transverse frequencies. Stability away from Γ wasn't calculated. Intensities are areas, averaged over directions and for a mole of the formula as it's written. A relative one has the largest as 100. Brackets give the direction of the field that is absorbed. Only the main shares of the kinetic energy are given.", "The remaining notes are on the crystal's structure and ground state.", "A non-collinear magnetic order, of which none was calculated, may be lower.", "In our tests on oxides, the gap in r²SCAN with a U missed measured ones by 0.5 eV on average, and was about as often too wide as too narrow.", "r²SCAN+U can choose the wrong magnetic order, or give one to a crystal that really has none."], "caution": "Some of these results are doubtful; see the notes after them.", "values": {"infrared_active_lines": 38, "strongest_line_cm-1": 399, "its_intensity_km_per_mol": 2300, "total_intensity_km_per_mol": 5049, "highest_polar_longitudinal_frequency_cm-1": 567, "lines": [{"frequency_cm-1": 31, "symmetry": "E (⊥ c)", "relative_intensity": 0, "raman_active": true, "kinetic_energy": "Zn 70%, O 19%"}, {"frequency_cm-1": 32, "symmetry": "E (⊥ c)", "relative_intensity": 0, "raman_active": true, "kinetic_energy": "Zn 61%, Co 20%, O 20%"}, {"frequency_cm-1": 57, "symmetry": "E (⊥ c)", "relative_intensity": 0, "raman_active": true, "kinetic_energy": "Zn 76%, O 18%"}, {"frequency_cm-1": 60, "symmetry": "E (⊥ c)", "relative_intensity": 0, "raman_active": true, "kinetic_energy": "Zn 59%, Co 23%, O 18%"}, {"frequency_cm-1": 77, "symmetry": "E (⊥ c)", "relative_intensity": 0, "raman_active": true, "kinetic_energy": "Zn 73%, O 17%"}, {"frequency_cm-1": 78, "symmetry": "E (⊥ c)", "relative_intensity": 0, "raman_active": true, "kinetic_energy": "Zn 57%, Co 26%, O 17%"}, {"frequency_cm-1": 81, "symmetry": "A1 (∥ c)", "relative_intensity": 0, "raman_active": true, "kinetic_energy": "Zn 72%, O 19%"}, {"frequency_cm-1": 82, "symmetry": "A1 (∥ c)", "relative_intensity": 0, "raman_active": true, "kinetic_energy": "Zn 61%, Co 20%, O 19%"}, {"frequency_cm-1": 88, "symmetry": "E (⊥ c)", "relative_intensity": 0, "raman_active": true, "kinetic_energy": "Zn 61%, Co 23%, O 16%"}, {"frequency_cm-1": 89, "symmetry": "E (⊥ c)", "relative_intensity": 0, "raman_active": true, "kinetic_energy": "Zn 70%, O 15%"}, {"frequency_cm-1": 92, "symmetry": "E (⊥ c)", "relative_intensity": 0, "raman_active": true, "kinetic_energy": "Zn 73%"}, {"frequency_cm-1": 153, "symmetry": "A1 (∥ c)", "relative_intensity": 0, "raman_active": true, "kinetic_energy": "Zn 83%"}, {"frequency_cm-1": 156, "symmetry": "A1 (∥ c)", "relative_intensity": 0, "raman_active": true, "kinetic_energy": "Zn 59%, Co 26%, O 15%"}, {"frequency_cm-1": 210, "symmetry": "A1 (∥ c)", "relative_intensity": 0, "raman_active": true, "kinetic_energy": "Zn 88%"}, {"frequency_cm-1": 215, "symmetry": "A1 (∥ c)", "relative_intensity": 0, "raman_active": true, "kinetic_energy": "Zn 58%, Co 32%"}, {"frequency_cm-1": 248, "symmetry": "A1 (∥ c)", "relative_intensity": 0, "raman_active": true, "kinetic_energy": "Zn 77%, Co 19%"}, {"frequency_cm-1": 249, "symmetry": "A1 (∥ c)", "relative_intensity": 0, "raman_active": true, "kinetic_energy": "Zn 83%"}, {"frequency_cm-1": 262, "symmetry": "A1 (∥ c)", "relative_intensity": 0, "raman_active": true, "kinetic_energy": "Zn 66%, Co 32%"}, {"frequency_cm-1": 383, "symmetry": "A1 (∥ c)", "relative_intensity": 74, "raman_active": true, "kinetic_energy": "O 79%", "motion": "stretches Zn–O"}, {"frequency_cm-1": 399, "symmetry": "E (⊥ c)", "relative_intensity": 100, "raman_active": true, "kinetic_energy": "O 81%, Zn 19%", "motion": "stretches Zn–O"}, {"frequency_cm-1": 402, "symmetry": "E (⊥ c)", "relative_intensity": 0, "raman_active": true, "kinetic_energy": "O 81%, Zn 19%", "motion": "stretches Zn–O"}, {"frequency_cm-1": 406, "symmetry": "E (⊥ c)", "relative_intensity": 14, "raman_active": true, "kinetic_energy": "O 82%, Zn 17%", "motion": "stretches Zn–O"}, {"frequency_cm-1": 408, "symmetry": "E (⊥ c)", "relative_intensity": 12, "raman_active": true, "kinetic_energy": "O 82%, Zn 17%", "motion": "stretches Zn–O"}, {"frequency_cm-1": 412, "symmetry": "E (⊥ c)", "relative_intensity": 0, "raman_active": true, "kinetic_energy": "O 83%, Zn 17%", "motion": "stretches Zn–O"}, {"frequency_cm-1": 419, "symmetry": "E (⊥ c)", "relative_intensity": 1, "raman_active": true, "kinetic_energy": "O 84%, Zn 16%", "motion": "stretches Zn–O"}, {"frequency_cm-1": 424, "symmetry": "E (⊥ c)", "relative_intensity": 0, "raman_active": true, "kinetic_energy": "O 85%", "motion": "stretches Zn–O"}, {"frequency_cm-1": 428, "symmetry": "E (⊥ c)", "relative_intensity": 0, "raman_active": true, "kinetic_energy": "O 85%", "motion": "stretches Zn–O"}, {"frequency_cm-1": 449, "symmetry": "E (⊥ c)", "relative_intensity": 2, "raman_active": true, "kinetic_energy": "O 81%, Co 19%", "motion": "stretches Co–O"}, {"frequency_cm-1": 450, "symmetry": "E (⊥ c)", "relative_intensity": 14, "raman_active": true, "kinetic_energy": "O 81%, Co 18%", "motion": "stretches Co–O"}, {"frequency_cm-1": 541, "symmetry": "A1 (∥ c)", "relative_intensity": 0, "raman_active": true, "kinetic_energy": "O 98%", "motion": "stretches Zn–O"}, {"frequency_cm-1": 543, "symmetry": "A1 (∥ c)", "relative_intensity": 0, "raman_active": true, "kinetic_energy": "O 96%", "motion": "stretches Zn–O"}, {"frequency_cm-1": 544, "symmetry": "A1 (∥ c)", "relative_intensity": 0, "raman_active": true, "kinetic_energy": "O 96%", "motion": "stretches Zn–O"}, {"frequency_cm-1": 548, "symmetry": "A1 (∥ c)", "relative_intensity": 0, "raman_active": true, "kinetic_energy": "O 91%", "motion": "stretches Zn–O"}, {"frequency_cm-1": 549, "symmetry": "A1 (∥ c)", "relative_intensity": 0, "raman_active": true, "kinetic_energy": "O 90%", "motion": "stretches Zn–O"}, {"frequency_cm-1": 553, "symmetry": "A1 (∥ c)", "relative_intensity": 0, "raman_active": true, "kinetic_energy": "O 85%", "motion": "stretches Zn–O"}, {"frequency_cm-1": 555, "symmetry": "A1 (∥ c)", "relative_intensity": 0, "raman_active": true, "kinetic_energy": "O 83%, Zn 17%", "motion": "stretches Zn–O"}, {"frequency_cm-1": 563, "symmetry": "A1 (∥ c)", "relative_intensity": 0, "raman_active": true, "kinetic_energy": "O 81%", "motion": "stretches Zn–O"}, {"frequency_cm-1": 567, "symmetry": "A1 (∥ c)", "relative_intensity": 0, "raman_active": true, "kinetic_energy": "O 83%", "motion": "stretches Co–O and Zn–O"}]}, "structure": {"cell": {"a": 3.238, "c": 26.08}, "sites": [["Zn", "1a", 0, 0, 0], ["Zn", "1a", 0, 0, 0.2006], ["Zn", "1a", 0, 0, 0.4012], ["Zn", "1a", 0, 0, 0.6008], ["Zn", "1a", 0, 0, 0.8004], ["Zn", "1b", "1/3", "2/3", 0.501], ["Zn", "1b", "1/3", "2/3", 0.7006], ["Zn", "1b", "1/3", "2/3", 0.9002], ["Co", "1b", "1/3", "2/3", 0.1001], ["Co", "1b", "1/3", "2/3", 0.3008], ["O", "1a", 0, 0, 0.0757], ["O", "1a", 0, 0, 0.2764], ["O", "1a", 0, 0, 0.4772], ["O", "1a", 0, 0, 0.6767], ["O", "1a", 0, 0, 0.8763], ["O", "1b", "1/3", "2/3", 0.1767], ["O", "1b", "1/3", "2/3", 0.3774], ["O", "1b", "1/3", "2/3", 0.577], ["O", "1b", "1/3", "2/3", 0.7765], ["O", "1b", "1/3", "2/3", 0.9761]], "relaxed_in": "r²SCAN+U (U = 2.3 eV on Co)", "starting_structure": "a calculated one from the Materials Project"}, "ground_state": {"method": "r²SCAN+U", "program": "dft", "energy_above_hull_meV_per_atom": 2, "magnetic_order": "antiferromagnetic"}, "notes_on_the_results": {"notes": ["HSE06 gave no electronic permittivity. One of its runs stopped before its end. So PBEsol stood in for HSE06, with a U of 3.32 eV on Co. In our tests PBEsol+U's value was 8 to 34% above HSE06's in seven magnets, and 81% in one with a narrow gap, so it doesn't compare well with another crystal's in HSE06.", "The Born charges, as means over directions and each element's atoms, are 2.11 for Zn, 2.06 for Co and −2.10 for O.", "The remaining notes are on the crystal's structure and ground state.", "In its magnetic order, a distortion shifts atoms by up to 0.01 Å, which is averaged out in the structure that is given."]}, "run_times": {"this_property": ["r²SCAN+U finite-difference Γ-point phonons with their ground state (80 atoms, 24 k-points, spin-polarised): 3.2 h on 16 vCPUs (AMD EPYC).", "r²SCAN+U single point with Berry-phase polarisation, 121 runs (80 atoms, 84 k-points, spin-polarised): 2.9 to 11 min each on 16 vCPUs (AMD EPYC), summing to 15 h.", "HSE06 single point, unfinished (80 atoms, 12 k-points, spin-polarised): 20 h on 16 vCPUs (AMD EPYC).", "PBEsol+U single point, 3 runs (80 atoms, spin-polarised): from 28 s (12 k-points) to 1.8 min (40 k-points) on 16 vCPUs (AMD EPYC), summing to 3.0 min.", "PBEsol+U search for the lowest filling of the orbitals (80 atoms, 9 k-points, spin-polarised, light settings): 4.9 min on 16 vCPUs (AMD EPYC).", "PBEsol+U single point with band energies, 2 runs (80 atoms, 40 k-points, spin-polarised): 2.0 min (bands at 15 k-points) and 2.5 min (bands at 62 k-points) on 16 vCPUs (AMD EPYC).", "PBEsol+U DFPT permittivity and Born charges with their ground state (80 atoms, 40 k-points, spin-polarised): 3.0 h on 32 vCPUs (Intel Xeon).", "Together these used 720 vCPU-hours."]}}